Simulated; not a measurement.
{"material": "amorphous Zn₄₆In₃₁Al₂₃ oxide", "family": "amorphous oxide semiconductors", "design": {"base": "Zn", "second": "Al", "second_percent": 23, "third": "In", "third_percent": 31, "fourth": null, "fourth_percent": 0}, "nominal_atomic_percent": {"Al": 10.13, "In": 13.66, "O": 55.95, "Zn": 20.26}, "method": "One cell of this glass, which learned potentials quenched from the melt and DFT then relaxed. One cell's values scatter about the glass's. Springs kept the hot anions from pairing. So fast a quench leaves more disorder than a real glass has, and the composition may really crystallise or unmix. VASP then calculated the cells in r²SCAN+rVV10 at one k-point, without spin. A cell counts as relaxed if no force is over 0.15 eV/Å. A learned potential proposes how the ions follow a strain or a field, and directions in which it slides are pinned. That can leave one cell's modulus a fifth too high. The moduli are Voigt's averages, an upper bound. Neighbours are counted within 1.32 times the cation's usual distance to its three nearest anions, and their means are over the cations. The mean bond length averages each kind of bond's median. The formation energy is from the elements' crystals and molecules, whose runs had their own cutoff and k-meshes, with no correction. The electrons' responses are plain r²SCAN's. ε∞ is from our DFT code, by perturbation theory on a 3×3×3 mesh, with the cells as VASP had relaxed them. The ions' part of κ is VASP's, with Born charges from a finite field at one k-point. The spectrum is VASP's, of independent electrons on a 3×3×3 mesh, with the empty bands raised by HSE06's shift. Tauc's line is fitted where α is 30,000 to 200,000 per cm, and no gap is given where it ends well below the cells' lowest transitions. The index is at 633 nm, from our DFT code's ε∞, with that spectrum's dispersion.", "check_against_measurements": {"summary": "Against measurements on dense films and bulk glasses of oxides and oxynitrides, this method's mean error, and its root-mean-square error in a change, were: density 1% low and 5% (45 cases); Young's modulus 18% low and 21% (29 cases); index 1% high and 3% (34 cases); dielectric constant κ 3% low and 37% (76 cases); Tauc gap 13% low and 23% (31 cases, and 1 with no value). Over amorphous materials of all sorts, they were 1% high and 2% for 50 bond lengths, and 1% high and 13% for 53 coordination numbers. No formation energy or thermal conductivity was compared. Those cases had ε∞ from VASP's finite field at one k-point, so the index and κ with our DFT code's ε∞ haven't been compared with measurements.", "properties": {"density": {"bar": "met", "least_change_taken_as_resolved": "12%"}, "Young's modulus": {"bar": "missed, with an error in a change of 21% (23% among films), against a bar of 11% and 64% for predicting no change", "least_change_taken_as_resolved": "26%"}, "refractive index": {"bar": "missed, with an error in a change of 4.1% among films, against a bar of 3.5% and 19% for predicting no change", "least_change_taken_as_resolved": "7%"}, "dielectric constant κ": {"bar": "missed, with an error in a change of 37% (45% among films), against a bar of 15% and 90% for predicting no change", "least_change_taken_as_resolved": "57%"}, "mean bond length": {"bar": "missed, with an error in a change of 2.7% among films, against a bar of 2% and 22% for predicting no change", "least_change_taken_as_resolved": "4%"}, "mean coordination number": {"bar": "missed, with an error in a change of 13% (15% among films), against a bar of 10% and 69% for predicting no change", "least_change_taken_as_resolved": "17%"}}}, "atoms_in_the_cell": {"Al": 10, "In": 14, "O": 56, "Zn": 20}, "density_g_per_cm3": 5.37, "youngs_modulus_gpa": 93.352, "mean_coordination": 4.636, "mean_bond_length_angstrom": 2.014, "formation_energy_ev_per_atom": -1.997, "static_dielectric_constant": 12.474, "refractive_index": 1.994, "bulk_modulus_gpa": 85.416, "shear_modulus_gpa": 35.418, "electronic_dielectric_constant": 3.809, "hse06_gap_between_levels_at_gamma_ev": 2.769, "failures": [], "structure_from_the_learned_potential": {"cubic_cell_side_angstrom": 10.833, "positions_angstrom": {"Al": [[1.249, 4.007, 2.245], [5.043, 1.987, 5.937], [3.235, 10.578, 5.06], [0.418, 4.09, 7.396], [5.909, 0.857, 0.758], [5.549, 5.752, 9.943], [0.149, 6.919, 9.225], [8.659, 0.875, 10.33], [8.003, 3.006, 1.499], [5.916, 4.839, 5.277]], "In": [[2.693, 2.174, 7.764], [0.375, 9.26, 4.131], [0.332, 10.779, 7.854], [0.43, 5.814, 4.486], [8.201, 0.157, 5.588], [8.414, 5.248, 7.326], [8.881, 3.708, 4.573], [2.88, 3.701, 4.647], [9.241, 8.355, 6.932], [7.798, 7.175, 4.086], [8.439, 9.237, 1.597], [10.644, 1.27, 2.006], [3.495, 7.895, 9.503], [5.677, 9.847, 3.631]], "O": [[7.606, 9.777, 7.342], [1.012, 5.62, 8.275], [1.97, 3.13, 9.627], [3.483, 9.173, 0.346], [2.285, 0.262, 8.511], [3.807, 10.776, 3.402], [10.248, 8.466, 2.364], [9.177, 1.905, 5.505], [2.984, 3.496, 2.164], [4.849, 2.298, 7.671], [2.288, 4.033, 6.703], [6.21, 10.164, 1.58], [8.027, 4.729, 1.237], [4.338, 1.314, 0.021], [1.998, 8.404, 2.862], [0.349, 8.599, 8.339], [3.154, 7.594, 7.476], [4.996, 5.848, 6.342], [8.7, 2.598, 10.76], [5.553, 7.542, 10.189], [0.084, 7.615, 5.474], [3.353, 1.402, 5.685], [3.968, 5.594, 9.179], [10.255, 4.681, 6.043], [2.593, 5.831, 4.505], [7.176, 5.473, 9.252], [0.504, 3.009, 1.016], [9.278, 5.648, 3.719], [0.52, 0.484, 3.746], [1.844, 9.774, 5.655], [6.345, 2.322, 1.65], [7.688, 7.344, 1.97], [6.133, 0.702, 5.492], [5.219, 5.09, 0.696], [5.003, 9.954, 8.664], [10.06, 10.124, 6.128], [0.919, 3.466, 3.938], [7.827, 7.022, 6.116], [4.589, 9.353, 5.503], [9.042, 0.306, 1.132], [0.753, 5.677, 2.246], [9.832, 3.922, 8.576], [4.917, 3.412, 4.907], [7.332, 4.09, 5.998], [9.366, 6.831, 8.304], [9.051, 2.602, 2.813], [0.654, 2.142, 7.08], [7.713, 9.45, 4.063], [6.377, 5.585, 3.803], [1.66, 0.498, 0.973], [6.903, 0.676, 10.094], [8.238, 8.972, 10.317], [10.076, 0.841, 9.34], [1.654, 7.014, 10.401], [9.92, 6.324, 10.679], [5.006, 7.923, 2.896]], "Zn": [[2.646, 10.044, 2.041], [4.604, 7.608, 6.123], [8.224, 7.125, 9.94], [3.381, 7.174, 3.448], [2.473, 2.24, 0.531], [6.481, 5.801, 1.911], [2.176, 5.074, 9.809], [5.741, 10.06, 6.897], [9.491, 6.023, 1.767], [4.789, 3.469, 1.552], [5.235, 1.061, 9.025], [6.744, 9.45, 9.313], [0.243, 1.702, 5.211], [5.225, 8.447, 1.049], [3.293, 5.555, 7.318], [10.766, 2.646, 9.833], [1.496, 8.199, 6.765], [8.786, 4.544, 10.176], [2.836, 10.722, 10.25], [0.98, 7.501, 1.399]]}}, "structure_relaxed_by_dft": {"cubic_cell_side_angstrom": 10.806, "positions_angstrom": {"Al": [[1.238, 4.001, 2.233], [5.042, 1.992, 5.909], [3.21, 10.564, 5.044], [0.419, 4.078, 7.368], [5.891, 0.857, 0.768], [5.534, 5.726, 9.911], [0.154, 6.904, 9.203], [8.637, 0.856, 10.301], [7.986, 2.999, 1.496], [5.9, 4.824, 5.257]], "In": [[2.694, 2.176, 7.741], [0.368, 9.24, 4.125], [0.344, 10.75, 7.817], [0.43, 5.809, 4.475], [8.176, 0.162, 5.572], [8.385, 5.232, 7.315], [8.855, 3.704, 4.557], [2.867, 3.681, 4.619], [9.205, 8.333, 6.917], [7.776, 7.162, 4.073], [8.408, 9.222, 1.617], [10.628, 1.268, 1.996], [3.496, 7.88, 9.466], [5.661, 9.837, 3.631]], "O": [[7.569, 9.751, 7.327], [1.017, 5.604, 8.25], [1.992, 3.118, 9.602], [3.478, 9.141, 0.348], [2.292, 0.264, 8.481], [3.793, 10.771, 3.389], [10.215, 8.434, 2.371], [9.146, 1.909, 5.502], [2.971, 3.481, 2.18], [4.856, 2.299, 7.644], [2.273, 4.016, 6.667], [6.197, 10.137, 1.583], [8.013, 4.719, 1.23], [4.323, 1.319, 0.035], [1.993, 8.384, 2.878], [0.356, 8.582, 8.329], [3.159, 7.576, 7.446], [4.985, 5.826, 6.329], [8.674, 2.578, 10.729], [5.561, 7.517, 10.155], [0.072, 7.6, 5.468], [3.346, 1.413, 5.67], [3.952, 5.586, 9.152], [10.221, 4.677, 6.024], [2.588, 5.815, 4.506], [7.159, 5.439, 9.227], [0.502, 3.012, 0.995], [9.256, 5.644, 3.712], [0.53, 0.484, 3.735], [1.822, 9.77, 5.66], [6.336, 2.313, 1.666], [7.666, 7.323, 1.955], [6.116, 0.693, 5.453], [5.184, 5.069, 0.691], [4.968, 9.917, 8.652], [10.022, 10.101, 6.11], [0.897, 3.452, 3.923], [7.788, 7.008, 6.103], [4.561, 9.333, 5.477], [9.019, 0.305, 1.136], [0.761, 5.675, 2.241], [9.817, 3.905, 8.556], [4.907, 3.404, 4.866], [7.304, 4.068, 5.989], [9.339, 6.815, 8.287], [9.04, 2.594, 2.804], [0.651, 2.134, 7.07], [7.712, 9.432, 4.032], [6.371, 5.563, 3.784], [1.642, 0.49, 0.964], [6.877, 0.669, 10.073], [8.217, 8.956, 10.305], [10.052, 0.821, 9.307], [1.66, 7.004, 10.376], [9.906, 6.31, 10.654], [5.007, 7.908, 2.899]], "Zn": [[2.642, 10.018, 2.036], [4.591, 7.585, 6.09], [8.194, 7.107, 9.928], [3.38, 7.153, 3.444], [2.483, 2.225, 0.528], [6.458, 5.791, 1.891], [2.169, 5.062, 9.803], [5.699, 10.034, 6.884], [9.476, 6.014, 1.765], [4.778, 3.456, 1.576], [5.231, 1.066, 9.004], [6.722, 9.414, 9.287], [0.241, 1.705, 5.197], [5.225, 8.416, 1.045], [3.267, 5.537, 7.291], [10.752, 2.626, 9.802], [1.5, 8.169, 6.749], [8.783, 4.518, 10.155], [2.817, 10.684, 10.222], [0.983, 7.495, 1.393]]}}, "run_times": ["r²SCAN response to a field in our DFT code, 4 runs (100 to 102 atoms): 24 to 30 s each on one H100."]}